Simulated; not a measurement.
{"subject": "Diffusion of one Mn adatom on monolayer WSe₂", "series": ["Adatoms on monolayer WSe₂, in which the adatom changes", "Mn adatoms on free-standing monolayers, in which the monolayer changes"], "substrate": "The cell has W₁₆Se₃₂ and one adatom, in 13.20 × 13.20 Å at 60°, and is 18.8 Å high. The sheet is free-standing, with no atom held, and its unstrained r²SCAN+rVV10 lattice constant is 3.299 Å. The clean slab was relaxed in each semilocal method, also from one random shake, which found nothing lower by over 0.02 eV.", "method": {"r²SCAN+rVV10": "Plane-wave PAW in the DFT code, with a cutoff of 510 eV (the middle of a smooth one), 2 × 2 k-points centred on Γ, Gaussian smearing of 0.01 eV extrapolated to zero, and a dipole correction. Spin is collinear, with a free moment. Each site and saddle is converged to 0.03 eV/Å on DFT's own forces, and each saddle's DFT curvature along its path is negative or nearly zero, unless a doubt says otherwise. Forces had an SCF tolerance of 1e-6 eV an atom, which is looser than the default. Each energy had the default, and the program's search for lower electronic states.", "rev-vdW-DF2": "Converged in the same way at its own lattice constant (+0.2%), with a cutoff of 420 eV. Its points began at r²SCAN+rVV10's, and it had no search of its own for other sites or paths.", "PBEsol": "Converged in the same way at its own lattice constant (-0.9%), with a cutoff of 420 eV. Its points began at r²SCAN+rVV10's, and it had no search of its own for other sites or paths.", "HSE06+D3(BJ)": "Single points on r²SCAN+rVV10's structures, at 420 eV, with the search for lower electronic states. D3 has its published weights, under which its coefficients can jump along a path, so the barriers are HSE06's without it. Only each route's highest saddle was repeated.", "search": "The learned potential PET-OMat-S v1.0.0, corrected to this case's 35 r²SCAN+rVV10 points, proposed the structures. From 6 unlike places it found 2 sites and traced 2 paths between sites. Exchange with the surface's atoms isn't covered. Every energy here is DFT's, but which sites a saddle joins, and the stability of each point in other directions, rest on that corrected potential.", "left_out": "The energies have no zero-point or thermal part, and no spin–orbit coupling. The cell is neutral, and the surface has no defects but those named."}, "known_errors": ["Against 87 measured barriers on flat faces, mostly of metals, r²SCAN+rVV10's median error is 26% (0.08 eV), more often too high than too low, which misses our mark of 20%. Between cases that share an adatom or a substrate and differ by over 0.1 eV, it has the right order in 169 of 186 pairs, with a mean error of 47% of the mean difference. The measurements have errors too, and those of different laboratories sometimes differ severalfold. Only 9 of them aren't on metals (Ge(001), Si(001), TiO2(110), graphene), and there the median error is 31% (0.09 eV), or 26% in PBEsol.", "Against 26 measured adsorption energies of metal atoms, nearly all on metals, r²SCAN+rVV10's median error is 26% (0.53 eV; always guessing the measured median gives 15%), and it binds too strongly in 21. That misses our mark of 10%.", "A harder search from other starts, begun on another potential, was made for 10 random cases of this sort. It changed 1 of 8 barriers by over 0.03 eV (+0.03 eV), and 1 more had a value in only one of the searches. Rearranged structures are only met by chance, and it met one over 0.1 eV below the usual search's lowest in none of those cases. In one its lowest site was 0.4 eV (15%) higher.", "In 5 random cases on sheets, a wider cell changed barriers by a mean of 0.01 eV (2% of their mean size) and at most 0.02 eV, and adsorption energies by a mean of 0.03 eV (1% of their mean size) and at most 0.08 eV. In 1 case the larger cell gave no barrier."], "meanings": "An adsorption energy is from the clean slab and the free atom, and is negative where the atom binds. A barrier for hopping is the highest saddle on the lowest route that was found from the adatom's lowest site to a copy of it, less that site's energy. A structure counts as rearranged, and not as a site, if an atom of the slab has left its place, or if the adatom lies over 2 Å below where it would touch the slab from above (by covalent radii).", "energies_eV": {"barrier for hopping, in the easiest direction": {"r²SCAN+rVV10": 0.13, "HSE06": 0.008}, "adsorption energy": {"r²SCAN+rVV10": -0.526, "HSE06+D3(BJ)": -0.435}}, "agreement_between_methods": ["The barrier for hopping spans 0.254 eV among these 4 methods, or 207% of their mean size.", "The adsorption energy spans 0.364 eV among these 4 methods, or 66% of their mean size.", "They agree on the sign of each energy that more than one of them gives."], "rates_per_second": {"about": "At 25, 100, 250 and 400 °C, for crossing one copy of that saddle from the site that its barrier counts from, by transition-state theory with no tunnelling or recrossing. Every method takes r²SCAN+rVV10's prefactors, which treat the adatom alone, on a held slab, as a quantum harmonic oscillator. The prefactors haven't been checked against measurements, and an error of 0.1 eV in a barrier changes a rate 49-fold at 25 °C and 5.6-fold at 400 °C.", "hopping, in the easiest direction": {"prefactor": "3.6e12, 3.6e12, 3.6e12, 3.6e12 (from vibrations of 2.7, 2.9 and 3.0 THz at the site, and 2.4 and 2.7 THz across the saddle)", "note": "The barrier is under 3 kT from 25 °C in HSE06, and from 100 °C in rev-vdW-DF2, and from 250 °C in r²SCAN+rVV10. The motion is then no longer by separate hops, and the rate is only a scale.", "r²SCAN+rVV10": "2.3e10, 6.3e10, 2.0e11, 3.8e11", "rev-vdW-DF2": "1.0e11, 2.1e11, 4.7e11, 7.3e11", "PBEsol": "1.3e8, 1.0e9, 1.1e10, 3.9e10", "HSE06": "2.6e12, 2.8e12, 3.0e12, 3.1e12", "fastest_over_slowest": "2.0e4, 2.7e3, 2.8e2, 80"}}, "routes_in_r²SCAN+rVV10": {"barrier for hopping, in the easiest direction": "Routes of this height span the whole plane. On the corrected potential one of them has 2 moves, of 1.9 and 1.9 Å, and advances by (-1.6, -2.9) Å."}, "sites_and_saddles_in_r²SCAN+rVV10": {"lowest site": {"place": "the site above W", "nearest_neighbours_A": "2 Se at 2.66, 1 Se at 2.72, 1 W at 3.49", "height_over_the_clean_slab's_outermost_atom_A": 1.87, "most_displaced_atom_of_the_slab": "Se, by 0.06 Å", "adatom's_Bader_charge_e": 0.56, "adatom's_Hirshfeld_moment_muB": 5.17, "cell's_moment_muB": 5.0, "highest_filled_and_lowest_empty_level_at_the_sampled_k_points_from_the_vacuum_eV": {"r²SCAN+rVV10": [-3.72, -3.46], "HSE06+D3(BJ)": [-3.78, -3.18]}, "atoms_around_the_adatom_A": "Mn 0.00 0.00 0.00; Se 0.03 -1.92 -1.84; Se -1.65 0.99 -1.84; Se 1.73 1.00 -1.83; W 0.05 0.03 -3.49; Se -3.27 -1.88 -1.86"}, "saddle of the hop": {"energy_over_the_lowest_site_eV": 0.13, "place": "0.8 Å from a hexagon's centre", "nearest_neighbours_A": "2 Se at 2.74", "height_over_the_clean_slab's_outermost_atom_A": 2.19, "most_displaced_atom_of_the_slab": "Se, by 0.04 Å", "adatom's_Bader_charge_e": 0.47, "adatom's_Hirshfeld_moment_muB": 5.23, "cell's_moment_muB": 5.0, "highest_filled_and_lowest_empty_level_at_the_sampled_k_points_from_the_vacuum_eV": {"r²SCAN+rVV10": [-3.79, -3.34], "HSE06+D3(BJ)": [-3.96, -3.18]}, "adatom's_rough_share_of_the_motion_along_the_path": 0.96, "atoms_around_the_adatom_A": "Mn 0.00 0.00 0.00; Se -1.66 -0.14 -2.18; Se 1.67 -0.14 -2.18; Se 0.00 2.69 -2.15; Se 0.00 -3.02 -2.17; W 0.00 -1.10 -3.83"}, "other site 1": {"energy_over_the_lowest_site_eV": 0.086, "place": "a hexagon's centre", "nearest_neighbours_A": "3 Se at 2.81", "height_over_the_clean_slab's_outermost_atom_A": 2.1, "most_displaced_atom_of_the_slab": "Se, by 0.03 Å", "adatom's_Bader_charge_e": 0.55, "adatom's_Hirshfeld_moment_muB": 5.28, "cell's_moment_muB": 5.0, "highest_filled_and_lowest_empty_level_at_the_sampled_k_points_from_the_vacuum_eV": {"r²SCAN+rVV10": [-3.7, -3.26]}, "atoms_around_the_adatom_A": "Mn 0.00 0.00 0.00; Se 1.64 -0.95 -2.07; Se 0.00 1.90 -2.07; Se -1.65 -0.95 -2.07; W 1.65 0.95 -3.75; W -1.65 0.95 -3.75; W 0.00 -1.90 -3.75"}}, "clean_surface": {"band_edges_on_a_Γ_centred_3x3_mesh_from_the_vacuum_eV": {"r²SCAN+rVV10": [-5.35, -3.64], "HSE06+D3(BJ)": [-5.48, -3.44]}, "the_same_at_the_k_points_of_the_adatom's_runs,_which_can_miss_the_edges": {"r²SCAN+rVV10": [-5.51, -3.41], "HSE06+D3(BJ)": [-5.66, -3.18]}}, "free_atom": {"moment_muB": {"r²SCAN+rVV10": 5.0, "rev-vdW-DF2": 5.0, "PBEsol": 5.0, "HSE06+D3(BJ)": 5.0}}, "run_times": ["r²SCAN+rVV10 scan of a sheet's lattice constant in the DFT code (3 atoms): 15 s on 8 vCPUs (AMD EPYC).", "r²SCAN+rVV10 relaxation of a clean slab (48 atoms): 190 s on 16 vCPUs (AMD EPYC).", "search for sites and paths on the learned potential PET-OMat-S v1.0.0 (49 atoms): 61 s on 8 vCPUs (AMD EPYC).", "r²SCAN+rVV10 single points that steer the search in the DFT code, 5 runs (49 atoms): 172 to 934 s each on 16 vCPUs (AMD EPYC, AMD EPYC 9755, Intel Xeon).", "search for sites and paths on the learned potential PET-OMat-S v1.0.0, corrected to the DFT points so far, 5 runs (49 atoms): 83 to 130 s each on 8 vCPUs (AMD EPYC, Intel Xeon).", "r²SCAN+rVV10 points that settle a minimum, and its search for lower states, in the DFT code, 3 runs (49 atoms): 481 to 2,455 s each on 16 vCPUs (Intel Xeon).", "r²SCAN+rVV10 points that settle a saddle, and its search for lower states, in the DFT code (49 atoms): 987 s on 16 vCPUs (AMD EPYC 9755).", "r²SCAN+rVV10 single point of a clean slab, with the search for lower states, in the DFT code (48 atoms): 222 s on 16 vCPUs (AMD EPYC 9R45).", "r²SCAN+rVV10 states of a free atom in the DFT code (1 atoms): 39 s on 8 vCPUs (AMD EPYC).", "r²SCAN+rVV10 single point of a clean slab, for its band edges, in the DFT code (48 atoms): 8 s on one H200.", "r²SCAN+rVV10 single points for the adatom's vibrations in the DFT code, 2 runs (49 atoms): 475 to 1,230 s each on 16 vCPUs (AMD EPYC, Intel Xeon).", "rev-vdW-DF2 scan of a sheet's lattice constant in the DFT code (3 atoms): 22 s on 8 vCPUs (AMD EPYC).", "rev-vdW-DF2 relaxation of a clean slab, 2 runs (48 atoms): 28 to 226 s each on 16 vCPUs (Intel Xeon).", "rev-vdW-DF2 single point of a clean slab, with the search for lower states, in the DFT code (48 atoms): 161 s on 16 vCPUs (Intel Xeon).", "rev-vdW-DF2 states of a free atom in the DFT code (1 atoms): 22 s on 8 vCPUs (AMD EPYC).", "rev-vdW-DF2 points that settle a minimum, and its search for lower states, in the DFT code, 2 runs (49 atoms): 319 to 1,058 s each on 16 vCPUs (Intel Xeon).", "rev-vdW-DF2 points that settle a saddle, and its search for lower states, in the DFT code (49 atoms): 219 s on 16 vCPUs (AMD EPYC).", "PBEsol scan of a sheet's lattice constant in the DFT code (3 atoms): 18 s on 8 vCPUs (AMD EPYC).", "PBEsol relaxation of a clean slab, 2 runs (48 atoms): 20 to 72 s each on 16 vCPUs (AMD EPYC, Intel Xeon).", "PBEsol single point of a clean slab, with the search for lower states, in the DFT code (48 atoms): 121 s on 16 vCPUs (Intel Xeon).", "PBEsol states of a free atom in the DFT code (1 atoms): 10 s on 8 vCPUs (AMD EPYC).", "PBEsol points that settle a minimum, and its search for lower states, in the DFT code, 2 runs (49 atoms): 443 to 2,144 s each on 16 vCPUs (Intel Xeon).", "PBEsol points that settle a saddle, and its search for lower states, in the DFT code (49 atoms): 216 s on 16 vCPUs (AMD EPYC).", "HSE06+D3(BJ) single point of a clean slab, with the search for lower states, in the DFT code (48 atoms): 1,375 s on 32 vCPUs (AMD EPYC 9755).", "HSE06+D3(BJ) states of a free atom in the DFT code (1 atoms): 39 s on 8 vCPUs (Intel Xeon).", "HSE06+D3(BJ) single point of a clean slab, for its band edges, in the DFT code (48 atoms): 103 s on 32 vCPUs (AMD EPYC 9755).", "HSE06+D3(BJ) single points, with the search for lower states, in the DFT code (49 atoms): 77 s on one H100."]}